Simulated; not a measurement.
{"formula": "BaYAgS3", "space_group": "Cmcm", "property": "refractive index and optical absorption", "method": {"name": "r²SCAN by independent particles, moved to HSE06's gap, without excitons, local fields, phonons or spin–orbit coupling", "program": "dft", "known_error": "In our tests on 54 crystals with direct gaps over 1.2 eV, it missed the refractive index measured below the gap by 3% on average, while Abbe numbers were about a quarter too high, and absorption near the edge was often only half the measured."}, "notes": ["The onsets share the error of HSE06's gap. In our tests on 80 compounds of Cu or Ag, HSE06 missed the measured gap by 0.35 eV on average, and was usually too narrow.", "Coordinates of k are in the reciprocal axes of the conventional cell.", "The remaining notes are on the crystal's structure and ground state.", "r²SCAN puts Cu's and Ag's filled d levels too high, so such a compound's gap is typically 0.6 to 1.1 eV too narrow, and can close."], "caution": "Some of these results are doubtful; see the notes after them.", "structure": {"cell": {"a": 4.131, "b": 13.728, "c": 10.35}, "sites": [["Ag", "4c", 0, 0.4682, 0.25], ["Ba", "4c", 0, 0.7462, 0.25], ["Y", "4a", 0, 0, 0], ["S", "4c", 0, 0.076, 0.25], ["S", "8f", 0, 0.3666, 0.05]], "relaxed_in": "r²SCAN", "starting_structure": "a calculated one from the Alexandria database"}, "values": {"refractive_index_at_long_wavelengths": 2.4, "electronic_permittivity": 5.75, "refractive_index_at_589_nm": 2.53, "refractive_index_at_589_nm_by_polarisation": {"along a": 2.56, "along b": 2.49, "along c": 2.54}, "birefringence_at_long_wavelengths": 0.056, "birefringence_at_589_nm": 0.068, "abbe_number": null, "onset_of_direct_absorption_at_1_per_μm_eV": 3.07, "onset_above_band_gap_eV": 0.53, "onset_of_direct_absorption_at_10_per_μm_eV": 4.07, "direct_absorption_at_589_nm_per_μm": 0, "efficiency_of_an_ideal_solar_cell_0.5_μm_thick_by_direct_absorption_percent": 3.6}, "ground_state": {"method": "r²SCAN", "program": "dft", "energy_above_hull_meV_per_atom": 0, "magnetic_order": "none"}, "notes_on_the_results": {"notes": ["Every transition is moved up by 0.58 eV, which makes the least direct gap 2.82 eV, as in HSE06. The band gap in HSE06 is 2.54 eV, and without phonons nothing is absorbed between the two.", "The transition across r²SCAN's least direct gap, at the zone-boundary point k = (0, 1, 0), is forbidden or nearly so: its Kane energy 2|p|²/m is under 0.01 eV. The first transition at that point whose mean Kane energy is 1 eV or more lies 1.15 eV higher.", "Some polarisation reaches 1 per μm at 2.95 eV, and at 3.51 eV all of them do, a spread of 0.55 eV. By axis, it is first reached at 2.95 eV along a, 3.21 eV along b and 3.51 eV along c.", "Up to 10 eV, the mean ε₂, smoothed, has a peak of 11 at 4.7 eV.", "The mean index rises by 0.1123 from 656 to 486 nm, for an Abbe number of 13.6, which doesn't count, since with phonons the crystal would absorb some of that light across its indirect gap.", "Sunlight (AM1.5G) offers 5.7 mA/cm² above the band gap of 2.54 eV, of which a film 500 nm thick on a mirror, with no reflection at its front, absorbs 1.8 by direct transitions. With only the radiative loss of a perfect absorber with that gap, a film's efficiency would be 3.6%."]}, "run_times": {"this_property": ["HSE06 single point with band energies (12 atoms, 48 k-points, bands at 1 k-point): 33 s on 16 vCPUs (AMD EPYC).", "r²SCAN single point with independent-particle optics, 2 runs (12 atoms, 81 k-points): 19 s (1 k-point for the optics, 42 empty bands) and 6.1 min (74 empty bands) on 4 vCPUs (AMD EPYC).", "Together these used 35 vCPU-minutes."]}}